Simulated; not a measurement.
{"formula": "Zr4In5Ga2", "space_group": "P2/m", "property": "orbital make-up of the electronic states", "method": {"name": "r²SCAN, with Löwdin's projections of the states", "program": "our DFT code", "known_error": "In our tests on 61 crystals, our DFT code and VASP agreed within 0.05 eV on a centre and 1 point on a share nine times in ten, but another choice of orbitals often changes a share by 10 to 60% of itself, and typically moves a centre by 0.1 eV, or by 0.3 for an early metal's d and 0.7 for a metal's p."}, "notes": ["Our DFT code projects the states on free atoms' orbitals, made orthogonal by Löwdin's method, and our own script averages over energy, so counts and shares are approximate.", "A shell's centre is the mean energy of the middle 80% of its filled states, over all its element's atoms, and its marks are the means around their 10% and 90% points. Its count includes its share of the bonds, so a formally empty shell has one too.", "Energies are from the Fermi level, and states are counted down to −17 eV. A shell may have gaps between its marks, so its centre is a mean and needn't be a level. Weight in a distant band can pull a mark far out, and the centre too.", "Densities of states are of both spins, and are converged to about 5%, except beside narrow peaks and in dips. Those at the Fermi level are averaged over about 0.1 eV, so beside a steep edge they take in its tail.", "The rest of the states lies in shells that aren't named, such as most elements' outer s, or in no orbital, as between the atoms. Most metals' empty p shells aren't projected on, so their neighbours' counts and shares take in part of that weight.", "These states are calculated without spin–orbit coupling, which would split In 5p."], "structure": {"cell": {"a": 7.609, "b": 3.193, "c": 9.567, "beta": 94.46}, "sites": [["Zr", "2m", 0.2427, 0, 0.557], ["Zr", "2m", 0.3241, 0, 0.1289], ["In", "1b", 0, 0.5, 0], ["In", "2n", 0.0557, 0.5, 0.3103], ["In", "2n", 0.3219, 0.5, 0.8445], ["Ga", "2n", 0.4382, 0.5, 0.3691]], "relaxed_in": "r²SCAN", "starting_structure": "a calculated one from the Alexandria database"}, "values": {"filled_shells": {"Zr 4d": {"electrons_per_atom": 3.2, "centre_eV": -2.08, "lower_mark_eV": -5.7, "upper_mark_eV": -0.5}, "In 5s": {"electrons_per_atom": 1.0, "centre_eV": -6.23, "lower_mark_eV": -8.9, "upper_mark_eV": -2.8}, "In 5p": {"electrons_per_atom": 2.1, "centre_eV": -3.23, "lower_mark_eV": -7.4, "upper_mark_eV": -1.0}, "Ga 4s": {"electrons_per_atom": 1.0, "centre_eV": -7.27, "lower_mark_eV": -9.6, "upper_mark_eV": -3.4}, "Ga 4p": {"electrons_per_atom": 2.2, "centre_eV": -3.54, "lower_mark_eV": -7.6, "upper_mark_eV": -1.3}}, "states_at_the_fermi_level_per_eV_per_atom": 0.48, "mean_states_per_eV_per_atom_in_ranges_from_the_fermi_level": {"−1.5 to 0 eV": 0.53, "−0.3 to 0 eV": 0.36, "0 to 0.3 eV": 0.5, "0 to 1.5 eV": 0.71}, "shares_at_the_fermi_level_percent": {"Zr 4d": 70, "In 5p": 16, "Ga 4p": 7, "In 5s": 2, "Ga 4s": 1, "the rest": 5}, "states_at_the_fermi_level_per_eV_per_atom_of_its_element": {"Zr 4d": 0.92, "In 5s": 0.024, "In 5p": 0.16, "Ga 4s": 0.019, "Ga 4p": 0.18}}, "ground_state": {"method": "r²SCAN", "program": "our DFT code", "energy_above_hull_meV_per_atom": 61, "magnetic_order": "none"}, "notes_on_the_results": {"notes": ["Within 1.5 eV of the Fermi level the density of states, per eV and atom and averaged over about 0.1 eV, is highest (0.95) at +0.95 eV. Within 1.5 eV of the Fermi level it is lowest (0.28) at −0.50 eV."]}, "run_times": {"this_property": ["Our DFT code, r²SCAN single point with density of states (11 atoms, 220 k-points, 1,323-point k-mesh for the density of states): 41 s on 16 vCPUs (AMD EPYC)."]}}